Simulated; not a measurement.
{"formula": "InAlAs2", "space_group": "I-42d", "property": "Seebeck coefficient against doping and temperature", "of": {"carriers": "holes"}, "method": {"name": "Boltzmann equation at a constant relaxation time, on r²SCAN's bands with spin–orbit coupling and without rVV10", "program": "The DFT code and BoltzTraP2 26.3.1"}, "notes": ["BoltzTraP2 interpolated the bands from 170 k-points that symmetry leaves distinct, and misses further points near the edges by about 1 meV.", "Each mass is that of one parabolic band with as many holes and the same conductivity or Seebeck coefficient.", "The values without an axis are for grains of all orientations side by side.", "While one sign of carrier conducts, the coefficient depends on how the relaxation time changes with energy, and not on its length. The second set of values has scattering in proportion to the density of states, which in doped crystals missed measurements by more, nearly always falling short, and sometimes had the wrong sign.", "Doping only moves the Fermi level in the static crystal's bands, which is crude at 10²¹ per cm³. Phonon drag and polarons are left out, and whether the crystal can be so doped or so heated isn't calculated.", "The remaining notes are on the crystal's structure and ground state.", "The gap in r²SCAN+rVV10 is typically 20 to 30% too narrow, by our tests."], "caution": "Some of these results are doubtful; see the notes after them.", "structure": {"cell": {"a": 5.871, "c": 11.689}, "sites": [["In", "4a", 0, 0, 0], ["Al", "4b", 0, 0, 0.5], ["As", "8d", 0.2761, 0.25, 0.125]], "relaxed_in": "r²SCAN+rVV10", "starting_structure": "a calculated one from the Alexandria database"}, "values": {"net_doping_per_cm3": [1e+18, 1e+19, 1e+20, 1e+21], "seebeck_coefficient_microvolt_per_K": {"300 K": [472, 280, 121, 48], "600 K": [589, 393, 212, 90], "900 K": [663, 466, 276, 126]}, "seebeck_coefficient_with_scattering_by_density_of_states_microvolt_per_K": {"300 K": [386, 203, 66, 22], "600 K": [502, 307, 134, 44], "900 K": [559, 374, 189, 65]}, "seebeck_coefficient_by_axis_microvolt_per_K": {"a": {"300 K": [473, 280, 120, 48], "600 K": [589, 393, 212, 91], "900 K": [663, 466, 277, 126]}, "c": {"300 K": [471, 280, 122, 46], "600 K": [589, 393, 212, 89], "900 K": [662, 465, 275, 125]}}, "conductivity_over_relaxation_time_1e18_per_ohm_m_s": {"300 K": [0.053, 0.52, 4.9, 42], "600 K": [0.048, 0.48, 4.6, 42], "900 K": [0.045, 0.45, 4.4, 41]}, "conductivity_over_relaxation_time_by_axis_1e18_per_ohm_m_s": {"a": {"300 K": [0.052, 0.52, 4.8, 42], "600 K": [0.047, 0.47, 4.5, 41], "900 K": [0.044, 0.44, 4.4, 41]}, "c": {"300 K": [0.055, 0.54, 5.0, 43], "600 K": [0.049, 0.49, 4.8, 42], "900 K": [0.046, 0.46, 4.5, 42]}}, "undoped_seebeck_coefficient_microvolt_per_K": {"900 K": -482}, "undoped_seebeck_coefficient_with_scattering_by_density_of_states_microvolt_per_K": {"900 K": -700}, "undoped_seebeck_coefficient_by_axis_microvolt_per_K": {"a": {"900 K": -490}, "c": {"900 K": -465}}, "undoped_conductivity_over_relaxation_time_1e18_per_ohm_m_s": {"900 K": 0.0017}, "undoped_conductivity_over_relaxation_time_by_axis_1e18_per_ohm_m_s": {"a": {"900 K": 0.0017}, "c": {"900 K": 0.0017}}, "undoped_carriers_of_each_sign_per_cm3": {"900 K": 6300000000000000.0}, "fermi_level_below_the_valence_band_top_eV": {"300 K": [-0.07, 0.0, 0.09, 0.31], "600 K": [-0.21, -0.09, 0.05, 0.29], "900 K": [-0.37, -0.19, 0.0, 0.27]}, "conductivity_mass_in_electron_masses": {"300 K": [0.53, 0.54, 0.58, 0.67], "600 K": [0.59, 0.59, 0.61, 0.68], "900 K": [0.63, 0.63, 0.64, 0.69]}, "seebeck_mass_in_electron_masses": {"300 K": [0.85, 0.87, 0.98, 1.6], "600 K": [1.1, 1.1, 1.1, 1.6], "900 K": [1.2, 1.2, 1.3, 1.6]}, "highest_power_factor_over_relaxation_time_1e10_W_per_m_K2_s": {"300 K": 9.5, "600 K": 34, "900 K": 65}, "doping_at_that_power_factor_per_cm3": {"300 K": 1e+21, "600 K": 1e+21, "900 K": 1e+21}, "seebeck_coefficient_at_that_power_factor_microvolt_per_K": {"300 K": 48, "600 K": 90, "900 K": 126}, "with_a_coefficient_of_at_least_100_microvolt_per_K": {"highest_power_factor_over_relaxation_time_1e10_W_per_m_K2_s": {"300 K": 7.4, "600 K": 33}, "doping_at_that_power_factor_per_cm3": {"300 K": 2e+20, "600 K": 8e+20}, "seebeck_coefficient_at_that_power_factor_microvolt_per_K": {"300 K": 101, "600 K": 101}}, "gap_of_these_bands_eV": 1.28}, "ground_state": {"method": "r²SCAN+rVV10", "program": "dft", "energy_above_hull_meV_per_atom": 0, "magnetic_order": "none"}, "notes_on_the_results": {"notes": ["The bands have a gap of 1.28 eV, against a gap of 1.37 eV without spin–orbit coupling.", "Within 0.3 eV of their top, the valence bands have maxima at Γ (one valley) and at Γ (one valley, 0.02 eV lower).", "The undoped values hang on the gap, and the coefficient above all on the assumption that electrons and holes have the same relaxation time. At 900 K they hold only for a perfect crystal, since a real one's defects can outnumber so few carriers. At 300 and 600 K the gap is too wide for the sums to give them.", "The highest power factor is sought among the dopings of 10¹⁷ to 10²¹ per cm³ that give the coefficient the carriers' own sign, and leave the Fermi level within 0.5 eV of the gap. At 300, 600 and 900 K it is still rising at one of those limits. At 300 and 600 K its coefficient is under 100 μV/K in size, so the carriers' own conduction of heat would leave a poor thermoelectric.", "The remaining notes are on the crystal's structure and ground state.", "An estimate puts this formula's other structure higher. It rests on a stored DFT result in the DFT code's r²SCAN, shifted by a fit to the scale of the DFT code's r²SCAN+rVV10. Only the shift depends on a structure that a learned potential relaxed."], "on_the_method": {"known_error": "In our only tests with gaps over 1 eV in r²SCAN, on three oxides and TiCoSb, whose gaps reach 2.2 eV, it fell short of all 14 measured coefficients, typically by a third."}}, "run_times": {"this_property": ["r²SCAN single point, 2 runs (8 atoms): 7 s (75 k-points) and 9 s (200 k-points) on 4 vCPUs (AMD EPYC).", "r²SCAN single point with band energies, 2 runs (8 atoms, 75 k-points): 9 s (bands at 13 k-points) and 12 s (bands at 49 k-points) on 4 vCPUs (AMD EPYC).", "r²SCAN+SOC single point with band energies, 4 runs (8 atoms, 75 k-points): from 10 s (bands at 16 k-points) to 26 s (bands at 102 k-points) on 16 vCPUs (AMD EPYC), summing to 68 s.", "BoltzTraP2, band interpolation and Boltzmann transport (8 atoms, 16 bands, 170 irreducible k-points): 8 s on 4 vCPUs (AMD EPYC).", "BoltzTraP2, band interpolation and search for valleys (8 atoms, 16 bands, 170 irreducible k-points): 7 s on 4 vCPUs (AMD EPYC).", "Together these used 22 vCPU-minutes."]}}